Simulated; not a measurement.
{"formula": "Ni2Se3", "space_group": "R-3c", "property": "plasma frequency and Fermi velocity", "method": {"name": "r²SCAN", "program": "The DFT code and BoltzTraP2 26.3.1", "known_error": "In our tests on 28 metals, its plasma frequencies missed the measured ones by 13% in the median and were mostly too high, most of all in the magnets Fe and FeSn, at 1.7 and 2.6 times the measured."}, "notes": ["BoltzTraP2 interpolated the bands from 3476 irreducible k-points. The sums over the Fermi surface are at 300 K, without spin–orbit coupling, averaged over magnetic domains. The plasma frequency is Drude's, unscreened. All electrons are taken to have one mean free path λ, which isn't calculated. Correlations that make electrons heavier are left out.", "These are the figures of the magnetic order that is given, and can change much with that order.", "The remaining notes are on the crystal's structure and ground state.", "Without a U, r²SCAN can turn an insulating sulfide or selenide with moments into a metal, as r²SCAN did GaV₄S₈ in our tests, though most such metals had no gap in HSE06 either."], "caution": "The crystal's structure or ground state is in some doubt; see the notes after the results.", "values": {"plasma_frequency_eV": 2.89, "rms_fermi_velocity_1e5_m_per_s": 3.35, "resistivity_times_mean_free_path_1e-16_ohm_m2": 21.0, "lowest_plasma_frequency_eV": 2.86, "highest_plasma_frequency_eV": 2.95, "resistivity_times_mean_free_path_along_best_axis_1e-16_ohm_m2": 20.7, "resistivity_times_mean_free_path_along_worst_axis_1e-16_ohm_m2": 21.2}, "structure": {"cell": {"a": 6.12, "c": 16.05}, "sites": [["Ni", "12c", 0, 0, 0.1529], ["Se", "18e", 0.3065, 0, 0.25]], "relaxed_in": "r²SCAN", "starting_structure": "a calculated one from the Open Quantum Materials Database"}, "ground_state": {"method": "r²SCAN", "program": "dft", "energy_above_hull_meV_per_atom": 53, "magnetic_order": "antiferromagnetic", "kind_of_order_is_decided_in_this_method": false}, "notes_on_the_results": {"notes": ["The plasma frequency is 2.86 eV in the ab plane and 2.95 along c, with a root mean square of 2.89. On their own k-mesh, these sums have 0.50 states per eV and atom at the Fermi level.", "The resistivity times λ is 21.2 × 10⁻¹⁶ Ω m² in the ab plane and 20.7 along c, with a harmonic mean of 21.0.", "The remaining notes are on the crystal's structure and ground state.", "Another structure of this formula, one from OQMD in space group P-31c, lies 20 meV per atom below the crystal.", "The magnetic order is undecided, since the lowest states are too close to rank with confidence. DFT often gives a metal weak moments that the real one lacks, so this one's may not be real.", "In its magnetic order, a distortion strains the crystal by up to 0.3%, which is averaged out in the structure that is given."]}, "run_times": {"this_property": ["r²SCAN single point with band energies, 22 runs (20 atoms, 256 k-points, spin-polarised): from 44 s (bands at 67 k-points) to 5.5 min (bands at 320 k-points) on 16 vCPUs, summing to 63 min.", "BoltzTraP2, band interpolation and Boltzmann transport, 4 runs (20 atoms, 20 bands): from 4 s (67 irreducible k-points) to 12 s (1,240 irreducible k-points) on 4 vCPUs (AMD EPYC), summing to 26 s.", "BoltzTraP2, band interpolation and Boltzmann transport (20 atoms, 20 bands, 3,476 irreducible k-points): 31 s on 32 vCPUs (AMD EPYC).", "Together these used 17 vCPU-hours."]}}